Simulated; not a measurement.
{"material": "amorphous C₇₄H₁₉B₇ at 2.886 g/cm³", "nominal_atomic_percent": {"B": 7.0, "C": 74.0, "H": 19.0}, "how_its_cells_were_made": "Learned potentials (NEPs) cooled 6 melts of about 116 atoms (starting temperature 4000 K) at 8.8 to 560 K/ps, at the stated density. Of several coolings of each, the amorphous one of lowest energy was annealed by the learned potential PET-MAD. The amorphous ones were 6 from NEP89. VASP, in r²SCAN+rVV10 without spin, then relaxed each glass's atoms at 0 K. Springs hindered gas molecules from forming while it was hot. The density is an input. So fast a quench leaves far more dangling bonds than a real film has, and the composition may really crystallise or unmix.", "cell": "Number 5 of 6. One cell's values scatter about the glass's.", "atoms_in_the_cell": {"B": 8, "C": 85, "H": 22}, "structure": {"method": "A learned potential's quench, last relaxed in r²SCAN+rVV10 by our DFT code.", "cubic_cell_side_angstrom": 8.662, "positions_angstrom": {"B": [[8.39, 8.01, 8.25], [4.76, 0.85, 7.46], [7.69, 3.94, 6.95], [6.74, 8.21, 4.75], [1.18, 2.18, 6.97], [0.11, 7.67, 1.74], [4.65, 2.07, 1.59], [3.93, 5.25, 5.15]], "C": [[0.23, 0.52, 0.58], [2.12, 8.25, 8.39], [0.36, 3.57, 0.44], [5.0, 8.07, 6.66], [7.54, 5.56, 3.16], [6.57, 3.28, 6.04], [7.6, 5.63, 0.36], [4.16, 3.04, 6.39], [4.17, 1.57, 6.2], [2.54, 4.93, 0.21], [6.08, 2.76, 8.38], [0.43, 7.71, 5.29], [0.21, 1.52, 3.11], [8.12, 2.74, 2.81], [6.5, 7.72, 1.1], [2.73, 8.06, 5.9], [0.42, 3.78, 3.29], [7.08, 8.49, 3.33], [6.42, 3.87, 4.65], [0.13, 4.98, 0.91], [3.87, 4.99, 0.85], [7.32, 8.21, 7.09], [3.11, 8.49, 4.56], [2.94, 0.93, 5.61], [6.48, 1.79, 5.97], [4.26, 7.76, 0.49], [1.48, 5.73, 0.87], [0.76, 8.49, 4.09], [5.36, 8.46, 5.23], [0.17, 4.28, 4.72], [5.06, 5.13, 0.21], [6.72, 2.82, 3.43], [2.33, 3.28, 4.78], [7.47, 5.04, 4.59], [1.76, 0.35, 0.94], [2.83, 4.89, 7.36], [1.76, 1.96, 5.42], [7.7, 7.57, 5.69], [6.14, 8.23, 2.38], [7.98, 2.83, 1.32], [1.96, 3.5, 3.34], [5.08, 4.41, 2.87], [4.78, 8.21, 2.77], [7.06, 1.04, 6.94], [3.16, 3.47, 7.27], [1.58, 4.62, 5.21], [2.42, 2.63, 8.04], [6.37, 4.98, 0.98], [3.84, 5.06, 2.32], [2.53, 4.89, 3.05], [5.47, 3.6, 7.06], [5.13, 1.64, 0.15], [3.94, 5.7, 6.68], [3.72, 7.29, 6.79], [7.58, 5.41, 7.53], [6.88, 6.19, 5.47], [0.61, 1.32, 4.57], [3.83, 3.61, 5.06], [8.0, 1.53, 0.61], [3.83, 8.02, 1.79], [1.89, 3.45, 0.48], [1.57, 4.99, 6.63], [4.42, 8.01, 4.18], [1.46, 6.92, 1.8], [8.45, 0.01, 2.97], [6.2, 5.38, 2.42], [7.4, 1.97, 8.01], [1.47, 5.62, 2.38], [5.59, 7.53, 0.16], [3.33, 7.73, 8.14], [0.12, 4.99, 2.47], [1.38, 7.73, 6.23], [5.2, 5.14, 7.35], [2.14, 8.62, 3.47], [6.38, 5.99, 6.92], [6.55, 3.46, 1.02], [7.75, 7.1, 0.78], [8.59, 2.97, 7.68], [1.08, 7.85, 7.58], [4.98, 4.3, 4.34], [2.36, 8.07, 2.06], [5.29, 1.29, 5.24], [2.54, 5.51, 4.43], [5.68, 3.08, 2.27], [6.07, 7.4, 7.41]], "H": [[5.73, 6.34, 2.48], [1.06, 1.62, 2.47], [5.86, 0.98, 0.66], [8.62, 3.4, 5.32], [2.37, 2.7, 2.76], [2.32, 3.14, 1.4], [2.24, 1.3, 1.02], [5.03, 1.7, 4.27], [7.68, 6.63, 3.24], [3.64, 1.79, 2.12], [4.37, 6.88, 4.25], [6.6, 1.83, 3.8], [6.01, 6.41, 4.85], [1.28, 6.02, 6.7], [2.3, 1.01, 3.26], [8.35, 1.39, 5.13], [2.2, 6.53, 4.36], [0.87, 4.43, 7.18], [8.42, 5.97, 7.16], [3.99, 6.11, 2.53], [0.99, 1.06, 7.29], [2.9, 1.69, 8.22]]}}, "density": {"method": "It's an input.", "g_per_cm3": 2.89}, "pressure": {"method": "The static pressure at that density, in r²SCAN+rVV10 by our DFT code.", "known_error": "It was within 1.5 GPa of VASP's in 19 films. It depends on the quench, and isn't a prediction of a deposited film's stress.", "caution": "Some of these results are doubtful; see the notes after them.", "gpa": 24.1, "notes_on_the_results": {"caution": ["At this density the quenched network is strongly compressed, so the values below aren't those of a film that is free of stress."]}}, "thermal_conductivity": {"method": "Calculated by the harmonic theory of Allen and Feldman, in r²SCAN+rVV10 without spin, by our plane-wave PAW DFT code. That relaxed the cell's atoms again at its volume, to 0.003 eV/Å, and found its force constants by perturbation theory, at 500 eV and the k-point (¼, ¼, ¼). They were interpolated to 4×4×4 wavevectors. The long-ranged forces of the Born charges are left out in this cell, where the filled and empty levels at that k-point, which may be a defect's, lie within 0.5 eV, and the levels there are smeared by 0.05 eV. A mode's diffusivity sums its couplings to the others by the heat flux, and we gave that sum's delta function a Gaussian's standard deviation of 2.9 meV, which is four spacings of the lower half of the modes. The modes have Bose–Einstein statistics, and the structure is frozen at every temperature. Anharmonicity, the long free paths of sound waves, any electrons' heat and a film's interfaces are left out.", "known_error": "It failed its check, and can read far too low. For 17 films of silicon nitride, silicon and carbon at room temperature, it gave a median 0.7 of the measured value, and 0.4 to 1.0 for eight in ten. It told them apart no better than one constant does. Hydrogenated silicon came out at a third of the measured value, and a bulk diamond-like carbon at under a tenth. Three carbon films read 0.8 to 1.5 at room temperature, and 0.4 to 0.9 at 100 K.", "cautions": ["Some of these results are doubtful; see the notes after them."], "at_300_k_w_per_m_k": 2.2, "along_x_y_and_z_at_300_k_w_per_m_k": [2.7, 1.43, 2.46], "by_temperature_w_per_m_k": {"100 K": 0.484, "150 K": 0.931, "200 K": 1.39, "250 K": 1.82, "300 K": 2.2, "400 K": 2.77, "500 K": 3.17, "600 K": 3.43}, "notes_on_the_results": {"cautions": ["In this cell, halving or doubling the Gaussian changes the value at 300 K by 16%.", "In this cell, halving or doubling the Gaussian changes the value at 100 K by 47%."]}}, "run_times": ["r²SCAN+rVV10 relaxation, perturbation theory and Allen–Feldman sums in our DFT code (115 atoms): 359 s on 16 vCPUs (AMD EPYC)."]}